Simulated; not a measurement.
{"formula": "Bi2MgRhO6", "space_group": "P2_1/c", "property": "electric field gradients and quadrupole couplings", "method": {"name": "r²SCAN", "program": "dft", "known_error": "In our tests on 74 crystals, none a known magnet or with a U, 83 quadrupole couplings lay typically 10% from the measured ones, but small ones can be far off, and in four salts with nearly degenerate d orbitals Fe's Mössbauer splittings were mostly 1.6 to 3 times too large."}, "notes": ["The gradients are for atoms at rest. Vzz is the tensor's principal value of largest size. A coupling is the size of eQVzz/h, for the isotope's tabulated quadrupole moment Q (Stone, IAEA, INDC(NDS)-0833, 2021, and for Bi arXiv:2503.19488). A site's number counts its element's sites in the structure's order. The gradients are calculated with harder PAW data than usual, which can change the gradients at elements other than Bi by about a tenth.", "Spin–orbit coupling is left out, which can move the gradients at and beside Bi. In our tests it moved some heavy elements' by next to nothing, and Bi's in Bi₂Se₃ by over half.", "The gradients are those of the magnetic state, whose order, uneven filling of the orbitals or slight distortion can give a site a gradient or an asymmetry that the structure's symmetry forbids. Where it makes a site's atoms differ, the largest is given. An NQR line leaves out the hyperfine field of that order, which would split it.", "The remaining notes are on the crystal's structure and ground state.", "Without a U, r²SCAN can turn an insulating oxide or halide with moments into a metal.", "The magnetic orders were compared without spin–orbit coupling, which is strong on Rh, and can change which is lowest.", "r²SCAN can give a metal moments that are too large, or that the real one lacks, and can choose the wrong order."], "caution": "Some of these results are doubtful; see the notes after them.", "structure": {"cell": {"a": 5.443, "b": 5.738, "c": 9.454, "beta": 124.16}, "sites": [["Bi", "4e", 0.2392, 0.0623, 0.7329], ["Mg", "2a", 0, 0, 0], ["Rh", "2d", 0.5, 0, 0.5], ["O", "4e", 0.1548, 0.0378, 0.2555], ["O", "4e", 0.2117, 0.6815, 0.0295], ["O", "4e", 0.3609, 0.2177, 0.059]], "relaxed_in": "r²SCAN", "starting_structure": "a calculated one from the Alexandria database"}, "values": {"sites": {"Bi": {"Vzz_1e21_V_per_m2": 8.44, "asymmetry": 0.92, "Vzz_axis": "at 57° to its shortest bond (to O)", "isotope": "209Bi", "quadrupole_coupling_size_MHz": 86.2, "highest_NQR_line_MHz": 13.3}, "Mg": {"Vzz_1e21_V_per_m2": 0.66, "asymmetry": 0.9, "isotope": "25Mg", "quadrupole_coupling_size_MHz": 3.18, "highest_NQR_line_MHz": 0.854}, "Rh": {"Vzz_1e21_V_per_m2": -3.44, "asymmetry": 0.82}, "O1": {"Vzz_1e21_V_per_m2": 4.88, "asymmetry": 0.93, "isotope": "17O", "quadrupole_coupling_size_MHz": 3.02, "highest_NQR_line_MHz": 0.808}, "O2": {"Vzz_1e21_V_per_m2": 4.92, "asymmetry": 0.39, "isotope": "17O", "quadrupole_coupling_size_MHz": 3.04, "highest_NQR_line_MHz": 0.888}, "O3": {"Vzz_1e21_V_per_m2": 4.97, "asymmetry": 0.55, "isotope": "17O", "quadrupole_coupling_size_MHz": 3.08, "highest_NQR_line_MHz": 0.877}}}, "ground_state": {"method": "r²SCAN", "program": "dft", "energy_above_hull_meV_per_atom": 40, "magnetic_order": "ferromagnetic"}, "notes_on_the_results": {"notes": ["By Löwdin's projections, Bi's p orbital along the axis of Vzz holds 0.53 electrons, and the two across it 0.56 each on average. These counts move charge from anions to cations, so they compare only between sites with like neighbours, and to about 0.03 electron. In our tests an imbalance of under 0.2 electron followed the gradient poorly.", "At Mg, Rh, O1, O2 and O3, a coarser mesh of k-points may change the gradient by up to a quarter, or by 0.04 × 10²¹ V/m² where it is small.", "Where the asymmetry is near 1, Vzz's sign and axis say little."]}, "run_times": {"this_property": ["r²SCAN single point with electric field gradients, 2 runs (20 atoms, spin-polarised, 800 eV cutoff): 2.1 min (378 k-points) and 4.0 min (768 k-points) on 16 vCPUs (AMD EPYC).", "r²SCAN single point (20 atoms, 480 k-points, spin-polarised): 79 s on 16 vCPUs (AMD EPYC).", "Together these used 2.0 vCPU-hours."]}}